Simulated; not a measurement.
{"step": "Zn–O + H₂ → Zn–H + H–O", "site": "one of the stack's own Zn–O bonds", "place": "0.4 Å into the amorphous HfO₂ from interface 1, amorphous InGaZnO₄ under amorphous HfO₂", "stack": "amorphous HfO₂ on amorphous InGaZnO₄", "series": ["the reactions of one bond (at Zn41–O84, one of the stack's own Zn–O bonds) in a stack of amorphous HfO₂ on amorphous InGaZnO₄, by the reagent", "the step X–Y + H₂ → X–H + H–Y (X and Y are the bond's own atoms), at the bonds of one interface in a stack of amorphous HfO₂ on amorphous InGaZnO₄, at interface 1, amorphous InGaZnO₄ under amorphous HfO₂"], "model": "The clean cell has 260 atoms and is 11.0 × 11.0 Å in the plane. It repeats 14 Å of amorphous InGaZnO₄ and 12 Å of amorphous HfO₂, with no vacuum. The periodic stack has 14 Å of amorphous InGaZnO₄ and 12 Å of amorphous HfO₂, with two abrupt interfaces and no hydrogen. Both glasses were melted and quenched together, with walls to keep their cations from mixing, on the learned potential NEP89, and then annealed on the learned potential PET-MAD, while a restraint kept the layers from polarising along the normal. This one was chosen from 8 that r²SCAN relaxed, by their energies, gaps, built-in fields and odd coordinations. r²SCAN aged it by keeping whichever of 280 local disturbances lowered it, and relaxed its atoms and its period at a fixed area. It is one model of many possible local structures.", "method": "Plane-wave PAW DFT in our DFT code, with waves that fade out about a cutoff of 510 eV and end at 561, the one k-point (¼, ¼, ¼) and 0.01 eV of Gaussian smearing. A model of springs sketched routes for this step, with its possible partners and the sides from which they meet. A learned potential followed those, and proposed 2 routes. The meta-GGA r²SCAN took a single point at each one's top, and relaxed the ends of each, with all atoms free in a fixed lattice. It ran a climbing-image nudged elastic band of five inner images on 1 of them. The screened hybrid HSE06 then relaxed that route's ends and band again. The values in the double range-separated hybrid HISS are single points on HSE06's structures. The values in r²SCAN+rVV10 and the GGA RPBE are single points on r²SCAN's structures. The periodic images of each stage's fitted dipole are removed by this study's own model of layered dielectrics. Every functional's start, top and end were solved with a search for lower electronic states. This is one step at one site of one model, and another mechanism can be lower. The energies have no vibrations, tunnelling or temperature.", "known_errors": "Against 10 measured activation energies of H₂'s reaction with dangling bonds and of the H's loss, with zero-point terms, HSE06 was 0.35 eV off on average (16% of their size). That missed our marks, but beat predicting no change between like cases. The others' mean misses were: HISS 0.36 eV (17%), r²SCAN 0.39 eV (18%). At the Si and Ge of a channel, its barriers counted from H₂ in the gas were on average 0.33 eV too low (21%), and its energies to free an H atom 0.48 eV too high (18%). Some of the measured barriers count from H₂ dissolved in the oxide, which could move that first error by 0.1 eV (6%) either way. Those are all in Si, SiGe, SiC or SiO₂, and no other material's, passivant's or step's energy was checked. In 162 cases drawn at random, a wider search from another seed found a top over 0.1 eV lower in r²SCAN for 11, by up to 1.05 eV (65% of its barrier). In 124 cases, VASP's r²SCAN barrier on the same structures differed by 0.01 eV on average (0.9%).", "notes": ["In r²SCAN another route's start, with the reactants placed otherwise, lies 0.56 eV under this one's, so the barrier from there is that much higher.", "In r²SCAN another route's end, with the products placed otherwise, lies 0.57 eV under this one's, so the barrier from there is that much higher.", "The two paths differ in whether Zn57–O257, Zn57–H261 and Ga11–H261 change, so some of the functionals' spread may come from that."], "conventions": "The reaction energy is the end's less the start's. Each is this route's own local minimum, with the reactants or the products side by side, and their lowest form can lie well under it. Atoms keep their numbers in the clean stack, but for added ones and the site's own H, which follow those, and z runs across the layers. Each near atom is given in one periodic image, so a bond may cross the cell's edge. An IAO charge is an atom's charge in our DFT code's intrinsic atomic orbitals.", "bonds_in_HSE06": {"broken": ["Zn41–O229", "Zn57–O257", "H261–H262"], "formed": ["Zn41–H261", "Zn57–H261", "O84–H262"]}, "barrier_eV": {"HSE06": 0.77, "HISS": 0.9, "r²SCAN": 0.77, "r²SCAN+rVV10": 0.76, "RPBE": 0.64}, "reverse_barrier_eV": {"HSE06": 0.43, "HISS": 0.48, "r²SCAN": 0.38, "r²SCAN+rVV10": 0.37, "RPBE": 0.34}, "reaction_energy_eV": {"HSE06": 0.33, "HISS": 0.42, "r²SCAN": 0.39, "r²SCAN+rVV10": 0.39, "RPBE": 0.29}, "eV over the neutral site alone and H₂ in the gas": {"start": {"HSE06": 1.5, "HISS": 1.45, "r²SCAN": 1.45, "r²SCAN+rVV10": 1.33, "RPBE": 1.92}, "top": {"HSE06": 2.27, "HISS": 2.35, "r²SCAN": 2.22, "r²SCAN+rVV10": 2.09, "RPBE": 2.56}, "end": {"HSE06": 1.83, "HISS": 1.87, "r²SCAN": 1.84, "r²SCAN+rVV10": 1.72, "RPBE": 2.21}}, "agreement_of_the_functionals": {"spread_of_the_barrier": "0.26 eV, or 34% of HSE06's barrier", "all_give_the_reaction_energy_one_sign": true}, "paths": {"HSE06": {"distance_along_it_angstrom": [0.0, 0.78, 1.64, 2.5, 3.16, 3.89, 4.79], "uncorrected_energy_eV": [0.0, 0.06, 0.26, 0.76, 0.52, 0.46, 0.34], "lengths_angstrom": {"Zn41–O84": [2.04, 2.05, 2.4, 2.63, 2.64, 2.35, 2.14], "Zn41–O229": [2.19, 2.34, 2.7, 2.95, 3.09, 3.27, 3.38], "Zn41–H261": [2.14, 2.14, 2.18, 2.19, 2.11, 1.83, 1.77], "Zn57–O257": [2.24, 2.54, 2.43, 2.31, 2.56, 2.56, 2.71], "Zn57–H261": [2.95, 2.62, 2.3, 1.9, 1.71, 1.8, 1.89], "O84–H262": [2.33, 2.25, 1.91, 1.23, 0.98, 0.97, 0.96], "H261–H262": [0.75, 0.74, 0.75, 0.98, 1.62, 1.99, 2.54]}}, "r²SCAN": {"distance_along_it_angstrom": [0.0, 0.55, 1.21, 1.78, 2.28, 3.08, 3.95], "uncorrected_energy_eV": [0.0, 0.04, 0.2, 0.4, 0.77, 0.54, 0.4], "lengths_angstrom": {"Ga11–H261": [2.22, 2.22, 2.23, 2.23, 2.19, 1.89, 1.84], "Zn41–O84": [2.05, 2.07, 2.28, 2.64, 2.6, 2.46, 2.13], "Zn41–O229": [2.21, 2.33, 2.64, 2.99, 3.16, 3.38, 3.32], "Zn41–H261": [2.14, 2.12, 2.08, 2.06, 1.89, 1.74, 1.73], "O84–H262": [2.36, 2.22, 1.94, 1.7, 1.18, 0.97, 0.97], "H261–H262": [0.75, 0.74, 0.74, 0.76, 1.03, 1.76, 2.47]}}}, "hydrogen's_vibrations_in_r²SCAN": {"moving_atoms_with_all_others_held": ["H261", "H262"], "harmonic_modes_per_cm": {"start": [427, 499, 653, 905, 963, 4251], "top": ["592i", 605, 1077, 1287, 1461, 1556], "end": [638, 701, 870, 1086, 1526, 3583], "H₂ in the gas": [4437]}, "zero_point_energy_to_add_eV": {"barrier": {"H": -0.106, "D": -0.075}, "top_over_H₂_in_the_gas": {"H": 0.1, "D": 0.07}, "reverse_barrier": {"H": -0.15, "D": -0.106}, "reaction_energy": {"H": 0.044, "D": 0.031}}}, "rates": {"about": "Estimates as (kT/h) exp(−barrier/kT), with any zero-point term above, and with no entropy or tunnelling. They are for atoms that already lie as at that end, so the supply of a reactant isn't in them. A barrier under 0.15 eV has none, nor has a path with no top between its ends, or an end that is held or that lies over a dip. The isotope ratio is from the harmonic partition functions of the modes above. An error of 0.1 eV is a factor of 18 at 125 °C, and of 6 at 400 °C.", "forward at 125 °C": {"log10_per_second": {"HSE06": 4.5, "HISS": 2.9, "r²SCAN": 4.5, "r²SCAN+rVV10": 4.6, "RPBE": 6.2}, "spread_in_decades": 3.3, "rate_over_that_with_D_for_every_moving_H": 3.4}, "forward at 400 °C": {"log10_per_second": {"HSE06": 8.2, "HISS": 7.2, "r²SCAN": 8.2, "r²SCAN+rVV10": 8.3, "RPBE": 9.1}, "spread_in_decades": 1.9, "rate_over_that_with_D_for_every_moving_H": 2.5}, "reverse at 125 °C": {"log10_per_second": {"HSE06": 9.4, "HISS": 8.7, "r²SCAN": 10.0, "r²SCAN+rVV10": 10.1, "RPBE": 10.5}, "spread_in_decades": 1.8, "rate_over_that_with_D_for_every_moving_H": 4.0}, "reverse at 400 °C": {"log10_per_second": {"HSE06": 11.1, "HISS": 10.7, "r²SCAN": 11.4, "r²SCAN+rVV10": 11.5, "RPBE": 11.7}, "spread_in_decades": 1.0, "rate_over_that_with_D_for_every_moving_H": 2.5}}, "electrons_in_HSE06": {"gap of amorphous InGaZnO₄, eV": 2.62, "start": {"iao_charges": {"H261": 0.04, "H262": -0.02, "Zn41": 1.51, "O84": -0.92}}, "top": {"iao_charges": {"H261": -0.36, "H262": 0.21, "Zn41": 1.51, "O84": -0.83}, "localised orbitals over the valence edge of amorphous InGaZnO₄": [{"eV": 1.17, "spin": "both", "filling": 1.0, "largest_shares": {"H261": 0.27, "O85": 0.2, "O84": 0.16, "H262": 0.07}}]}, "end": {"iao_charges": {"H261": -0.47, "H262": 0.37, "Zn41": 1.48, "O84": -0.85}, "localised orbitals over the valence edge of amorphous InGaZnO₄": [{"eV": 1.52, "spin": "both", "filling": 1.0, "largest_shares": {"O85": 0.3, "H261": 0.3, "O257": 0.07, "Zn41": 0.07}}]}}, "ends_in_HSE06": {"start": [{"atom": "H261", "bonds_angstrom": {"H262": 0.748}}, {"atom": "H262", "bonds_angstrom": {"H261": 0.748}}, {"atom": "Zn41", "bonds_angstrom": {"O85": 1.923, "O76": 1.93, "O84": 2.043, "O229": 2.187}, "bond_angles_degrees": [81.5, 92.0, 105.6, 106.7, 114.2, 137.2]}, {"atom": "O84", "bonds_angstrom": {"Hf143": 2.031, "Zn41": 2.043, "Hf146": 2.071}, "bond_angles_degrees": [91.0, 124.5, 144.4]}], "end": [{"atom": "H261", "bonds_angstrom": {"Zn41": 1.774, "Zn57": 1.892}, "bond_angles_degrees": [104.9]}, {"atom": "H262", "bonds_angstrom": {"O84": 0.965}}, {"atom": "Zn41", "bonds_angstrom": {"H261": 1.774, "O76": 1.902, "O85": 1.917, "O84": 2.14}, "bond_angles_degrees": [80.7, 91.2, 94.8, 95.4, 125.3, 152.6]}, {"atom": "O84", "bonds_angstrom": {"H262": 0.965, "Zn41": 2.14, "Hf143": 2.208, "Hf146": 2.32}, "bond_angles_degrees": [89.4, 93.0, 99.0, 109.3, 112.0, 137.0]}]}, "near_atoms_in_HSE06_angstrom": {"start": {"H262": [0.08, -0.37, -0.81], "H261": [-0.28, -0.12, -1.4], "O84": [-0.68, 0.87, 1.01], "Zn41": [0.5, 1.64, -0.46], "O130": [-1.27, -1.93, 0.15], "O85": [2.04, 0.49, -0.55], "Hf143": [-2.39, -0.19, 0.68], "Zn57": [2.29, -1.42, -0.78], "O76": [-1.02, 2.05, -1.57], "Ga11": [-1.09, -2.17, -1.7], "Hf146": [0.54, 1.68, 2.47], "O117": [1.86, -2.2, 1.07], "O191": [-1.08, -0.83, -2.94], "O73": [2.08, 0.39, 2.38], "O257": [0.66, -2.81, -1.44], "O198": [-0.29, 0.06, 3.51], "Zn55": [-2.23, 2.96, -0.42], "O229": [0.68, 3.27, 0.99], "O182": [-3.59, 1.48, 0.16], "O251": [0.99, 1.34, -3.53], "O129": [-3.04, 0.46, 2.57], "O227": [2.63, -0.93, -2.92], "In26": [0.77, -0.78, -4.06], "O213": [2.37, 3.16, -1.65], "O136": [-2.17, 3.4, 1.5], "In21": [3.13, 1.11, -2.1], "Ga19": [-0.58, 2.36, -3.32]}, "top, those over 0.1 Å from the start": {"H262": [0.0, 0.0, 0.0], "H261": [0.34, -0.49, -0.78], "O84": [-0.58, 0.68, 0.85], "Zn41": [0.78, 1.61, -1.2], "O85": [2.33, 0.72, -0.57], "Hf143": [-2.4, -0.29, 0.66], "Zn57": [2.09, -1.22, -0.75], "O76": [-0.99, 2.03, -1.69], "O191": [-1.02, -0.75, -2.86], "Zn55": [-2.09, 2.89, -0.44], "O229": [0.56, 3.4, 1.13], "O182": [-3.54, 1.43, 0.05], "O213": [2.08, 3.23, -1.61], "O136": [-2.2, 3.3, 1.47], "In21": [3.55, 1.09, -2.09], "Ga19": [-0.63, 2.4, -3.48]}, "end, those over 0.1 Å from the start": {"H262": [0.02, -0.18, 0.97], "H261": [0.55, -0.87, -1.42], "O84": [-0.5, 0.62, 0.85], "Zn41": [0.38, 0.87, -1.09], "O85": [2.18, 0.62, -0.48], "Hf143": [-2.5, -0.3, 0.63], "Zn57": [2.27, -1.32, -0.77], "O76": [-1.08, 1.96, -1.65], "Hf146": [0.67, 1.78, 2.49], "O257": [0.45, -3.23, -1.39], "O198": [-0.26, 0.13, 3.43], "O229": [0.59, 3.37, 1.17], "O213": [2.57, 3.18, -1.63], "O136": [-2.17, 3.28, 1.45], "In21": [3.28, 1.14, -2.07]}}, "run_times": ["r²SCAN relaxation in our DFT code (260 atoms): 120 s on 16 vCPUs (AMD EPYC).", "r²SCAN single point with a search for lower states in our DFT code, 4 runs (260 to 262 atoms): 162 to 670 s each on 32 vCPUs (AMD EPYC, Intel Xeon).", "sketches of the reaction's routes from a model of springs: 5 s on 2 vCPUs (AMD EPYC).", "searches for saddles and their ends with a learned potential, and not DFT (262 atoms): 58 s on one shared H100.", "r²SCAN single point in our DFT code, 2 runs (262 atoms): 93 to 99 s each on 16 vCPUs (AMD EPYC).", "r²SCAN relaxation of a reaction's end in our DFT code, 4 runs (262 atoms): 326 to 375 s each on 16 vCPUs (AMD EPYC, Intel Xeon).", "r²SCAN elastic band in our DFT code (262 atoms): 1,511 s on 32 vCPUs (Intel Xeon).", "HSE06 relaxation in our DFT code (260 atoms): 395 s on 32 vCPUs (AMD EPYC).", "HSE06 single point with a search for lower states in our DFT code (260 atoms): 70 s on one H100.", "HSE06 relaxation of a reaction's end in our DFT code, 2 runs (262 atoms): 30 to 41 s each on one H200.", "HSE06 elastic band in our DFT code (262 atoms): 195 s on one H200.", "HSE06 single point with a search for lower states in our DFT code, 3 runs (262 atoms): 60 to 69 s each on one H200.", "HISS single point with a search for lower states in our DFT code, 4 runs (260 to 262 atoms): 86 to 100 s each on one H200.", "RPBE single point with a search for lower states in our DFT code, 4 runs (260 to 262 atoms): 96 to 209 s each on 32 vCPUs (AMD EPYC, Intel Xeon).", "r²SCAN+rVV10 single point with a search for lower states in our DFT code, 4 runs (260 to 262 atoms): 98 to 280 s each on 32 vCPUs (AMD EPYC, Intel Xeon).", "r²SCAN displacements of hydrogen in our DFT code, 3 runs (262 atoms): 552 to 690 s each on 16 vCPUs (AMD EPYC, Intel Xeon)."]}